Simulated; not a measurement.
{"formula": "ZrNbZn4", "space_group": "F-43m", "property": "relaxed structure and formation energy", "method": {"name": "r²SCAN", "program": "dft", "known_error": "On alloys and other crystals with few anions or none in our tests, it missed measured formation enthalpies by 0.05 eV per atom and volumes by 1.5% on average. Its competing phases and elements may have used any of our builds. Put on one zero, their energies agreed within 0.13 meV per atom in nine of ten, but about one magnetic run in fifty ended in another state."}, "notes": ["A learned potential took the relaxation's first steps, and DFT finished it. No distortion of lower symmetry was looked for, except any that an order of spins or orbitals brings, so the crystal may be unstable against one.", "The hull is built from a list of measured and predicted phases of these elements, in the same method. Most of those were relaxed by a learned potential and then loosely by DFT, which in a few left the potential's cell as it was.", "In our tests the cohesive energies of 22 transition metals missed by 0.4 eV per atom on average, and a compound carries its elements' errors in proportion.", "The states at the Fermi level are averaged over about 0.1 eV.", "The formation energy is relative to ω-Zr (lower in r²SCAN than its usual form), bcc Nb and hcp Zn.", "Our list of phases has no other structure of this formula, so none was compared.", "r²SCAN can give a metal moments that are too large, or that the real one lacks, and can choose the wrong order."], "caution": "Some of these results are doubtful; see the notes after them.", "values": {"formation_energy_eV_per_atom": -0.28, "energy_above_hull_meV_per_atom": 23, "cohesive_energy_eV_per_atom": 3.28, "band_gap_eV": 0.0, "states_at_fermi_level_per_eV_per_atom": 0.48, "unenhanced_sommerfeld_coefficient_mJ_per_K2_per_mol_of_atoms": 1.14, "density_g_per_cm3": 7.88, "volume_Å3_per_atom": 15.66, "magnetic_order": "antiferromagnetic", "kind_of_order_is_decided_in_this_method": true, "net_moment_μB_per_formula_unit": 0.0, "dimensions_of_bonding": 3, "is_polar": false, "nearest_neighbours_Å": {"Zn–Zn": 2.54, "Nb–Zn": 2.99, "Zr–Zn": 2.99}, "neighbours": {"Zr": "12 Zn at 2.99 Å and 4 Nb at 3.12 Å", "Nb": "12 Zn at 2.99 Å and 4 Zr at 3.12 Å", "Zn": "6 Zn (3 at 2.54 and 3 at 2.56 Å), 3 Nb at 2.99 Å and 3 Zr at 2.99 Å [icosahedron]"}, "lowest_mixture_of_other_formulas": [{"formula": "NbZn2", "space_group": "P6_3/mmc", "share_of_atoms": 0.5, "formation_energy_eV_per_atom": -0.232, "structure_is_from": "the Materials Project"}, {"formula": "ZrZn2", "space_group": "Fd-3m", "share_of_atoms": 0.5, "formation_energy_eV_per_atom": -0.374, "structure_is_from": "the Materials Project"}], "energy_above_that_mixture_meV_per_atom": 23}, "structure": {"cell": {"a": 7.216}, "sites": [["Zr", "4a", 0, 0, 0], ["Nb", "4c", 0.25, 0.25, 0.25], ["Zn", "16e", 0.6245, 0.6245, 0.6245]], "relaxed_in": "r²SCAN", "before_relaxation": {"source": "a calculated one from the Alexandria database", "space_group": "F-43m", "cell": {"a": 7.272}, "sites": [["Zr", "4a", 0, 0, 0], ["Nb", "4c", 0.25, 0.25, 0.25], ["Zn", "16e", 0.6246, 0.6246, 0.6246]]}}, "notes_on_the_results": {"notes": ["In its magnetic order, a distortion strains the crystal by up to 0.9% and shifts atoms by up to 0.03 Å, which is averaged out in the structure that is given."]}, "run_times": {"relaxation_and_ground_state": ["The learned potential PET-MAD, first guess at the structure, which DFT may not use (6 atoms): 13 s on 4 vCPUs (AMD EPYC).", "r²SCAN single point, 7 runs: from 6 s (6 atoms, 8×8×8 k-mesh, light settings) to 35 s (12 atoms, 256 k-points, spin-polarised, light settings) on 4 vCPUs, summing to 2.3 min.", "r²SCAN single point, 2 runs (spin-polarised): 12 s (12 atoms, 500 k-points) and 21 s (24 atoms, 128 k-points, light settings) on 16 vCPUs (AMD EPYC).", "r²SCAN relaxation (6 atoms, 432 k-points, spin-polarised, 4 steps): 18 s on 4 vCPUs (AMD EPYC).", "r²SCAN relaxation (12 atoms, 242 k-points, spin-polarised, 5 steps): 14 s on 16 vCPUs (AMD EPYC).", "r²SCAN single point with band energies (12 atoms, 500 k-points, bands at 150 k-points, spin-polarised): 27 s on 16 vCPUs (AMD EPYC).", "Together these used 31 vCPU-minutes."]}}